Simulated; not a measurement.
{"formula": "CaAl4Se7", "space_group": "Pmn2_1", "property": "band gap", "method": {"name": "HSE06, without phonons or spin–orbit coupling, but for the values that name the coupling", "program": "dft", "known_error": "In our tests on 150 semiconductors to which it gave 1 to 4 eV, HSE06 missed the measured gap by 0.3 eV on average, and was up to about 1 eV too narrow in ionic ones."}, "notes": ["Coordinates of k are in the reciprocal axes of the conventional cell."], "values": {"band_gap_eV": 3.56, "gap_type": "direct", "valence_top_at": "Γ", "conduction_bottom_at": "Γ", "least_direct_gap_eV": 3.56, "band_gap_with_spin_orbit_eV": 3.52}, "structure": {"cell": {"a": 15.661, "b": 6.493, "c": 6.316}, "sites": [["Ca", "2a", 0, 0.077, 0], ["Al", "4b", 0.1207, 0.65, 0.2212], ["Al", "4b", 0.2493, 0.8356, 0.7324], ["Se", "2a", 0, 0.8183, 0.3696], ["Se", "4b", 0.1148, 0.7178, 0.8514], ["Se", "4b", 0.1159, 0.2997, 0.3249], ["Se", "4b", 0.2519, 0.8071, 0.3462]], "relaxed_in": "r²SCAN+rVV10", "starting_structure": "a calculated one from the Alexandria database"}, "ground_state": {"method": "r²SCAN+rVV10", "program": "dft", "energy_above_hull_meV_per_atom": 60, "band_gap_eV": 3.09, "magnetic_order": "none"}, "notes_on_the_results": {"notes": ["The valence bands are as high at the zone-boundary point k = (0.5, 0, 0), to within 0.01 eV.", "The gap with spin–orbit coupling is HSE06's, less the 0.04 eV that the coupling takes from the gap in r²SCAN on this structure."]}, "run_times": {"this_property": ["HSE06 single point with band energies (24 atoms, 8 k-points, bands at 5 k-points): 56 s on 16 vCPUs (AMD EPYC).", "r²SCAN single point (24 atoms, 18 k-points): 23 s on 4 vCPUs (AMD EPYC).", "r²SCAN single point (24 atoms, 60 k-points): 17 s on 16 vCPUs (AMD EPYC).", "r²SCAN single point with band energies, 2 runs (24 atoms, 18 k-points): 12 s (bands at 12 k-points) and 23 s (bands at 36 k-points) on 16 vCPUs (AMD EPYC).", "r²SCAN+SOC single point with band energies (24 atoms, 18 k-points, with a search for the band edges over many further k-points): 4.0 min on 16 vCPUs (AMD EPYC).", "Together these used 95 vCPU-minutes.", "Of these, the runs added for a study of the band edges with spin–orbit coupling (methods run: r²SCAN, r²SCAN+SOC) used 80 vCPU-minutes.", "A calculation may also rest on runs that weren't added for it."]}}